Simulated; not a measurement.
{"formula": "La2MgPdO6", "space_group": "R-3", "property": "phonon spectrum", "method": {"name": "harmonic phonons by finite displacements in r²SCAN", "program": "The DFT code for the forces and phonopy 4.13 for the interpolation, with our own scripts for the force constants and sums", "known_error": "In our tests of r²SCAN on insulators without moments, the highest optical frequency at Γ, without any longitudinal shift, was typically 1.3% from the measured one (91 crystals) and the entropy at 298 K 1.2% (62), with nine in ten within about 6 and 4%, but one soft polar mode was 30% too low."}, "notes": ["The force constants are from frozen waves at 4 distinct wavevectors, on a superlattice that is at least 11 Å across.", "The LO–TO splitting is from Born charges and ε∞ found by perturbation theory with r²SCAN.", "The optical frequencies at Γ are without the shift of the longitudinal modes.", "The sums over the modes are given whether or not the crystal survives to each temperature, and leave out anharmonicity and thermal expansion.", "An instability between the calculated wavevectors could be missed, as could a weak one to a uniform strain.", "The Debye temperature is that of a Debye spectrum with the same mean frequency, and can lie far from the usual one, which rests on the sound waves.", "The dispersion's lines are in the reciprocal axes of the conventional cell, and run from Γ up to the wave that doubles the primitive cell. A point with * is interpolated, which is least sure for the lowest branches, and can make a real mode imaginary. At ζ = 0 the longitudinal modes have their shift for that direction.", "Wavevectors q are in the reciprocal axes of the conventional cell.", "The remaining notes are on the crystal's structure and ground state.", "In our tests on compounds of Rh, Ir, Pd, Pt or Au with oxygen or a halogen, the gap in r²SCAN was typically 30 to 50% narrower than HSE06's, which may itself be too wide."], "values": {"has_imaginary_modes": false, "highest_frequency_cm-1": 697, "optical_frequencies_at_gamma_cm-1": [48, 48, 104, 106, 153, 153, 179, 179, 256, 256, 303, 310, 318, 358, 358, 365, 399, 399, 409, 409, 431, 593, 602, 602, 615, 615, 676], "highest_longitudinal_frequency_at_gamma_cm-1": 694, "frequencies_at_zone_boundary_cm-1": {"q = (0, 1/2, 1)": [63, 80, 99, 103, 122, 122, 159, 164, 164, 184, 213, 263, 263, 297, 305, 335, 336, 348, 373, 378, 402, 419, 464, 471, 593, 602, 616, 626, 638, 670], "q = (1/2, 0, 1/2)": [72, 85, 92, 98, 105, 124, 134, 140, 161, 167, 217, 257, 267, 298, 307, 319, 328, 353, 361, 380, 389, 407, 476, 497, 567, 570, 625, 636, 674, 697], "q = (0, 0, 3/2)": [101, 101, 103, 103, 112, 115, 181, 181, 184, 184, 214, 293, 293, 296, 321, 325, 331, 331, 389, 389, 404, 404, 430, 436, 565, 565, 637, 637, 660, 693]}, "dispersion_cm-1": {"(ζ, 0, 0)": {"ζ = 0": [0, 0, 0, 48, 48, 104, 106, 153, 179, 179, 205, 256, 257, 303, 310, 318, 358, 365, 372, 399, 399, 409, 431, 491, 593, 602, 602, 615, 676, 694], "ζ = 3/4*": [79, 94, 95, 100, 120, 125, 155, 163, 168, 180, 201, 270, 286, 298, 315, 325, 337, 357, 367, 381, 396, 397, 462, 463, 566, 593, 603, 644, 663, 689], "ζ = 3/2": [63, 80, 99, 103, 122, 122, 159, 164, 164, 184, 213, 263, 263, 297, 305, 335, 336, 348, 373, 378, 402, 419, 464, 471, 593, 602, 616, 626, 638, 670]}, "(ζ, ζ, 0)": {"ζ = 0": [0, 0, 0, 48, 48, 104, 106, 153, 179, 179, 205, 256, 257, 303, 310, 318, 358, 365, 372, 399, 399, 409, 431, 491, 593, 602, 602, 615, 676, 694], "ζ = 1/3*": [67, 84, 89, 101, 121, 131, 136, 152, 159, 195, 209, 257, 262, 287, 303, 329, 340, 358, 361, 381, 405, 410, 470, 480, 571, 597, 610, 628, 664, 685], "ζ = 1/2": [63, 80, 99, 103, 122, 122, 159, 164, 164, 184, 213, 263, 263, 297, 305, 335, 336, 348, 373, 378, 402, 419, 464, 471, 593, 602, 616, 626, 638, 670]}, "(0, 0, ζ)": {"ζ = 0": [0, 0, 0, 48, 48, 104, 153, 153, 179, 179, 198, 256, 256, 303, 318, 343, 358, 358, 393, 399, 399, 409, 409, 431, 602, 602, 615, 615, 672, 676], "ζ = 3/4*": [64, 64, 90, 90, 96, 109, 166, 166, 181, 181, 193, 272, 272, 300, 315, 347, 347, 347, 393, 393, 407, 408, 408, 433, 576, 576, 633, 633, 663, 688], "ζ = 3/2": [101, 101, 103, 103, 112, 115, 181, 181, 184, 184, 214, 293, 293, 296, 321, 325, 331, 331, 389, 389, 404, 404, 430, 436, 565, 565, 637, 637, 660, 693]}}, "density_of_states": {"bin_width_cm-1": 40, "percent_of_modes": [0, 5, 12, 9, 8, 3, 6, 8, 9, 9, 5, 5, 1, 0, 6, 7, 4, 3]}, "mean_frequency_cm-1": 328, "mean_frequency_by_element_cm-1": {"La": 125, "Mg": 354, "Pd": 277, "O": 399}, "debye_temperature_of_the_mean_frequency_K": 629, "widest_gap_cm-1": 68, "branch_groups": [{"branches": 11, "range_cm-1": [0, 217], "kinetic_energy_percent": {"La": 51, "O": 32, "Pd": 15}}, {"branches": 13, "range_cm-1": [245, 497], "kinetic_energy_percent": {"O": 69, "Mg": 21}}, {"branches": 6, "range_cm-1": [565, 697], "kinetic_energy_percent": {"O": 91}}], "zero_point_energy_meV_per_atom": 60.9, "vibrational_free_energy_meV_per_atom": {"50 K": 61, "100 K": 59, "200 K": 48, "298 K": 30, "600 K": -64, "1000 K": -244}, "vibrational_entropy_J_per_K_mol_atoms": {"50 K": 1.7, "100 K": 5.9, "200 K": 14.4, "298 K": 21.6, "600 K": 36.9, "1000 K": 49.1}, "isochoric_heat_capacity_J_per_K_mol_atoms": {"50 K": 3.7, "100 K": 8.8, "200 K": 16.0, "298 K": 19.7, "600 K": 23.4, "1000 K": 24.3}, "isochoric_specific_heat_at_298_K_J_per_g_K": 0.391, "mean_on_site_force_constant_N_per_m": {"La": 170, "Mg": 191, "Pd": 643, "O": 181}, "rms_displacement_along_one_axis_at_298_K_Å": {"La": 0.08, "Mg": 0.071, "Pd": 0.056, "O": 0.1}, "rms_displacement_along_one_axis_at_0_K_Å": {"La": 0.035, "Mg": 0.047, "Pd": 0.028, "O": 0.06}, "rms_displacement_by_axis_at_298_K_Å": {"La": {"c": 0.084, "perpendicular to c": 0.078}, "Mg": {"c": 0.072, "perpendicular to c": 0.071}, "Pd": {"c": 0.059, "perpendicular to c": 0.055}, "O": {"c": 0.114, "perpendicular to c": 0.092}}}, "structure": {"cell": {"a": 5.637, "c": 13.355}, "sites": [["La", "6c", 0, 0, 0.251], ["Mg", "3a", 0, 0, 0], ["Pd", "3b", 0, 0, 0.5], ["O", "18f", 0.0054, 0.4289, 0.2499]], "relaxed_in": "r²SCAN", "starting_structure": "a calculated one from the Open Quantum Materials Database"}, "ground_state": {"method": "r²SCAN", "program": "dft", "energy_above_hull_meV_per_atom": 7, "magnetic_order": "none"}, "notes_on_the_results": {"notes": ["The zone's boundary is listed only where a wave doubles the cell. The softest mode there has 80% of its kinetic energy on La and 20% on O.", "The remaining notes are on the crystal's structure and ground state.", "The crystal lies 7 meV per atom above another structure of this formula, one from Alexandria in space group P2_1/c."]}, "run_times": {"this_property": ["r²SCAN single point, 13 runs (10 atoms, 6×6×6 k-mesh): 9 to 35 s each on 4 vCPUs (AMD EPYC), summing to 6.0 min.", "r²SCAN single point, 38 runs (20 atoms, 108 k-points): 12 to 23 s each on 16 vCPUs (AMD EPYC), summing to 10 min.", "r²SCAN DFPT permittivity and Born charges with their ground state (10 atoms, 5×5×5 k-mesh, further k-points of its own for the field's response): 10 s on 16 vCPUs (AMD EPYC).", "phonopy, phonon spectrum and thermal properties from given force constants (10 atoms): 2 s on 4 vCPUs (Intel Xeon).", "phonopy, phonon density of states from given force constants (10 atoms): 2 s on 4 vCPUs (Intel Xeon).", "phonopy, phonon dispersion from given force constants (10 atoms): 1 s on 4 vCPUs (Intel Xeon).", "Together these used 3.2 vCPU-hours."]}}